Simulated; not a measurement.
{"formula": "CrCl2", "space_group": "Pnnm", "property": "surface energy and band edges", "of": {"face": "(0 1 0)", "termination": "Cl, with Cr at 0.93 Å beneath it as cut"}, "method": {"name": "r²SCAN+U (U = 1 eV on Cr) on a slab, with HSE06 for the band edges that are marked so", "program": "dft", "known_error": "Magnets with a gap are untested, and on ten faces of other crystals ionisation energies were on average 0.8 eV too low in r²SCAN and 0.4 eV off in HSE06, and up to 1.7 and 1.1 too low. No slab in those tests had a U."}, "notes": ["The slab was started in the crystal's magnetic order, and no other was tried at the face.", "The moments are sizes, for each element's outermost atoms, however deep those lie. Each is within a sphere whose radius is about 0.4 of its atom's shortest bond, so a change in that bond at the face changes the value by that alone.", "The cut breaks 9.5 Cr–Cl (2.94 Å) bonds per nm², for the two new faces together.", "In the slab's middle, the orbitals that have a U started from the crystal's own filling. Near its faces they went on from a thinner slab's, which had started from that too. The free atoms were slightly shaken. The outer ions' other fillings weren't searched, and one may lie lower.", "The slab is bare and stoichiometric. A learned potential (PET-OMat) chose its cut and starting positions, from which r²SCAN+U relaxed it, with its middle held. A reconstruction may have been missed.", "The remaining notes are on the crystal's structure and ground state.", "In our tests on five chlorides and bromides, the gap in r²SCAN with a U was up to 1.5 eV too narrow.", "r²SCAN+U can choose the wrong magnetic order, or give one to a crystal that really has none."], "caution": "Some of these results are doubtful; see the notes after them.", "values": {"surface_energy_J_per_m2": 0.11, "ionisation_energy_eV": 6.23, "electron_affinity_eV": 4.33, "ionisation_energy_hse06_eV": 7.03, "electron_affinity_hse06_eV": 3.5, "gap_at_face_eV": 1.9, "tensile_surface_stress_averaged_over_directions_N_per_m": 0.2, "outer_atoms_move_out_from_slab_middle_A": {"Cl": 0.03}, "moment_within_spheres_of_topmost_atoms_μB": {"Cr": 3.42}, "their_moment_within_spheres_in_the_crystal_μB": {"Cr": 3.44}}, "structure": {"cell": {"a": 6.046, "b": 6.71, "c": 3.472}, "sites": [["Cr", "2a", 0, 0, 0], ["Cl", "4g", 0.2765, 0.3607, 0]], "relaxed_in": "r²SCAN+U (U = 1 eV on Cr)", "starting_structure": "a measured one from the Crystallography Open Database", "slab": {"atoms": 36, "thickness_A": 20.1, "surface_cell": {"a": 6.05, "b": 6.94, "gamma": 90.0}}}, "ground_state": {"method": "r²SCAN+U", "program": "dft", "energy_above_hull_meV_per_atom": 0, "magnetic_order": "antiferromagnetic"}, "notes_on_the_results": {"notes": ["The face is weakly bound and r²SCAN+U lacks long-range dispersion forces, so its surface energy may be too low.", "In HSE06 the crystal and the slab may have their open shells in different states, so its band edges are less sure.", "The remaining notes are on the crystal's structure and ground state.", "The lowest calculated mixture of competing phases rests on the fitted energy of Cr, with which that metal's compounds are usually off by 0.1 eV for each of its atoms, and seldom by over 0.3. Alloys and other metal-rich compounds of Cr are left out in r²SCAN+U, and one of them might lower the mixture.", "In its magnetic order, a distortion strains the crystal by up to 0.6%, which is averaged out in the structure that is given."]}, "run_times": {"this_property": ["The learned potential PET-OMat, first guess at the structure, which DFT may not use (12 atoms): 8 s on 4 vCPUs (AMD EPYC).", "The learned potential PET-OMat, screening and relaxations of candidate slabs, 3 runs (at most 96 atoms): from 39 s (1 face) to 10 min (14 faces) on 16 vCPUs, summing to 12 min.", "r²SCAN+U relaxation in a fixed cell, 9 runs (spin-polarised): from 9 s (12 atoms, 36 k-points, 4 steps) to 70 s (60 atoms, 6 k-points, cell with vacuum, 6 steps) on 16 vCPUs, summing to 6.1 min.", "r²SCAN+U single point, 5 runs (spin-polarised): from 15 s (12 atoms, 36 k-points) to 50 s (24 atoms, 4 k-points, cell with vacuum) on 4 vCPUs (Intel Xeon), summing to 2.4 min.", "r²SCAN+U single point, 7 runs (spin-polarised, cell with vacuum): from 17 s (24 atoms, 12 k-points) to 80 s (60 atoms, 9 k-points) on 16 vCPUs, summing to 4.7 min.", "r²SCAN+U single point with band energies, 3 runs (spin-polarised, cell with vacuum): from 72 s (36 atoms, 12 k-points, bands at 20 k-points) to 3.9 min (60 atoms, 9 k-points, bands at 17 k-points) on 16 vCPUs (Intel Xeon), summing to 6.4 min.", "r²SCAN+U single point with band energies (12 atoms, 30 k-points, bands at 1 k-point, spin-polarised): 15 s on 4 vCPUs (Intel Xeon).", "HSE06 single point with band energies (12 atoms, 30 k-points, bands at 3 k-points, spin-polarised): 15 s on 16 vCPUs (AMD EPYC).", "HSE06 single point, 3 runs (4 k-points, spin-polarised, cell with vacuum): from 6.2 min (24 atoms) to 22 min (36 atoms) on 16 vCPUs, summing to 37 min.", "Together these used 18 vCPU-hours.", "These runs were for 3 cuts of its faces together."]}}